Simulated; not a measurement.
{"formula": "BaMg3Ir", "space_group": "Pm-3m", "property": "Bader charges", "method": {"name": "r²SCAN, with Bader's analysis of the density", "program": "our DFT code", "known_error": "In our tests on over 100 crystals, our DFT code's and VASP's mean charges of an element differed by 0.01 e in the median, and by about 0.3 e at most, in perchlorates, where our DFT code's match a calculation with all the electrons."}, "notes": ["A Bader charge is not an oxidation state: in a salt it's usually smaller, and in an alloy it also counts how the atoms share the space.", "Our own script averages the atoms' charges, and gives any maximum of the density on a bond between two like atoms of a non-metal or metalloid to those atoms.", "Electrons between the atoms, as in an electride, count as an atom's unless the density has a maximum there.", "The values leave out spin–orbit coupling."], "values": {"mean_charges_e": {"Ba": 1.09, "Mg": 1.24, "Ir": -4.82}, "mean_basin_volumes_Å3": {"Ba": 32.3, "Mg": 11.4, "Ir": 68.5}}, "structure": {"cell": {"a": 5.131}, "sites": [["Ba", "1a", 0, 0, 0], ["Mg", "3c", 0, 0.5, 0.5], ["Ir", "1b", 0.5, 0.5, 0.5]], "relaxed_in": "r²SCAN", "starting_structure": "a calculated one from the Alexandria database"}, "ground_state": {"method": "r²SCAN", "program": "our DFT code", "energy_above_hull_meV_per_atom": 20, "magnetic_order": "none"}, "run_times": {"this_property": ["Our DFT code, r²SCAN single point with Bader charges (5 atoms, 686 k-points): 10 s on 4 vCPUs (AMD EPYC)."]}}